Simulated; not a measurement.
{"formula": "Ca2Pd3Cu", "space_group": "R-3m", "property": "orbital make-up of the electronic states", "method": {"name": "r²SCAN, with Löwdin's projections of the states", "program": "our DFT code", "known_error": "In our tests on 61 crystals, our DFT code and VASP agreed within 0.05 eV on a centre and 1 point on a share nine times in ten, but another choice of orbitals often changes a share by 10 to 60% of itself, and typically moves a centre by 0.1 eV, or by 0.3 for an early metal's d and 0.7 for a metal's p."}, "notes": ["Our DFT code projects the states on free atoms' orbitals, made orthogonal by Löwdin's method, and our own script averages over energy, so counts and shares are approximate.", "A shell's centre is the mean energy of the middle 80% of its filled states, over all its element's atoms, and its marks are the means around their 10% and 90% points. Its count includes its share of the bonds, so a formally empty shell has one too.", "Energies are from the Fermi level, and states are counted down to −12 eV. A shell may have gaps between its marks, so its centre is a mean and needn't be a level. Weight in a distant band can pull a mark far out, and the centre too.", "Densities of states are of both spins, and are converged to about 5%, except beside narrow peaks and in dips. Those at the Fermi level are averaged over about 0.1 eV, so beside a steep edge they take in its tail.", "The empty d shell of Ca is projected on for the shares, and not for the counts.", "The d shell of Ca is wide enough to take in part of the neighbours' states, so its weight at the Fermi level can be too high."], "caution": "Some of these results are doubtful; see the notes after them.", "structure": {"cell": {"a": 5.506, "c": 12.482}, "sites": [["Ca", "6c", 0, 0, 0.3728], ["Pd", "9d", 0.5, 0, 0.5], ["Cu", "3a", 0, 0, 0]], "relaxed_in": "r²SCAN", "starting_structure": "a calculated one from the Alexandria database"}, "values": {"filled_shells": {"Pd 4d": {"electrons_per_atom": 9.6, "centre_eV": -2.92, "lower_mark_eV": -4.3, "upper_mark_eV": -1.4}, "Cu 3d": {"electrons_per_atom": 9.8, "centre_eV": -2.65, "lower_mark_eV": -3.8, "upper_mark_eV": -1.6}}, "states_at_the_fermi_level_per_eV_per_atom": 0.36, "mean_states_per_eV_per_atom_in_ranges_from_the_fermi_level": {"−1.5 to 0 eV": 0.53, "−0.3 to 0 eV": 0.41, "0 to 0.3 eV": 0.34, "0 to 1.5 eV": 0.39}, "shares_at_the_fermi_level_percent": {"Ca 3d": 25, "Pd 4d": 24, "Cu 3d": 5, "the rest": 46}, "states_at_the_fermi_level_per_eV_per_atom_of_its_element": {"Ca 3d": 0.28, "Pd 4d": 0.17, "Cu 3d": 0.11}}, "ground_state": {"method": "r²SCAN", "program": "our DFT code", "energy_above_hull_meV_per_atom": 0, "magnetic_order": "none"}, "notes_on_the_results": {"notes": ["Within 1.5 eV of the Fermi level the density of states, per eV and atom and averaged over about 0.1 eV, is highest (1.25) at the lower end of that range. Within 1.5 eV of the Fermi level it is lowest (0.27) at +0.40 eV.", "The rest of the states lies in shells that aren't named, such as most elements' outer s, or in no orbital, as between the atoms. At the Fermi level it is so large that the named shells are a poor description. Most metals' empty p shells aren't projected on, so their neighbours' counts and shares take in part of that weight."]}, "run_times": {"this_property": ["Our DFT code, r²SCAN single point with density of states, 2 runs (6 atoms, 8×8×8 k-mesh, 15×15×15 k-mesh for the density of states): 13 to 15 s each on 16 vCPUs (AMD EPYC).", "Of these, the runs added for the analysis of the shells (methods run: r²SCAN) used 4.0 vCPU-minutes.", "Of these, the runs added for the analysis of the Fermi level (methods run: r²SCAN) used 3.5 vCPU-minutes.", "A calculation may also rest on runs that weren't added for it."]}}